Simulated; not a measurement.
{"formula": "LiF", "space_group": "Fm-3m", "property": "relaxed structure and ground state", "method": {"name": "MS2", "program": "VASP 6.6.1", "in_general": "The crystal is relaxed with density functional theory in VASP, a plane-wave PAW code, using MS2, a meta-GGA functional, with spin. DFT starts from a learned potential's guess (PET-MAD or PET-OMat) where that lies near the starting structure, and from the starting structure too where the guess goes far. A few collinear magnetic orders are tried wherever a moment survives, and the relaxation keeps the starting symmetry unless such an order lowers it. All this is at 0 K, for perfectly ordered crystals, without zero-point energy, spin–orbit coupling, a Hubbard U or long-range dispersion forces. VASP gives the energies, forces and stresses, and our own optimiser moves the atoms and the cell, with the stress corrected for the finite cutoff. In our tests, runs on one structure settled in states up to 0.17 eV per atom apart, and volumes were up to 8% too small."}, "structure": {"cell": {"a": 3.987}, "sites": [["Li", "4a", 0, 0, 0], ["F", "4b", 0.5, 0.5, 0.5]], "relaxed_in": "MS2", "starting_structure": "a measured one from the Crystallography Open Database", "before_relaxation": {"space_group": "Fm-3m", "cell": {"a": 4.028}, "sites": [["Li", "4a", 0, 0, 0], ["F", "4b", 0.5, 0.5, 0.5]]}}, "values": {"volume_Å3_per_atom": 7.92, "density_g_per_cm3": 2.72, "formation_energy_eV_per_atom": -2.946, "band_gap_eV": 9.79, "least_direct_gap_eV": 9.79, "magnetic_order": "none"}, "measured": ["Measured at an unlisted temperature: a = 4.028 Å (Ott, Zeitschrift für Kristallographie, 1926; COD 1010990). Cells that old were often given in kX units, and so may be 0.2% too short. The relaxed volume is 3.0% smaller."], "notes_on_the_results": {"notes": ["Relaxed LiF: space group Fm-3m, 2 atoms in the primitive cell, 7.92 Å³ per atom, 2.72 g/cm³", "Neighbours: Li has 6 F at 1.99 Å [LiF₆ octahedron]. F has 6 Li at 1.99 Å. The shortest Li–Li distance is 2.82 Å.", "Formation energy: −2.946 eV per atom, from bcc Li (space group Im-3m) and F₂ molecules.", "Magnetism: no moments survive from a start with parallel spins.", "Band gap (MS2): 9.79 eV, direct, at Γ."]}, "run_times": {"this_calculation": ["VASP, MS2 single point, 2 runs (2 atoms): 11 s (7×7×7 k-mesh, spin-polarised, light settings) and 16 s (11×11×11 k-mesh) on 4 vCPUs.", "The learned potential PET-OMat, finite-difference Hessian to precondition DFT's relaxation (2 atoms): 8 s on 4 vCPUs (Intel Xeon).", "VASP, MS2 relaxation (2 atoms, 7×7×7 k-mesh, 3 steps): 35 s on 4 vCPUs (AMD EPYC).", "VASP, MS2 single point with band energies (2 atoms, 8×8×8 k-mesh, bands at 141 k-points): 36 s on 4 vCPUs (AMD EPYC).", "Together these used 7.1 vCPU-minutes."]}}